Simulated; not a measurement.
{"formula": "C4H7InO5", "space_group": "Cmcm", "property": "Seebeck coefficient against doping and temperature", "of": {"carriers": "holes"}, "method": {"name": "Boltzmann equation at a constant relaxation time, on HSE06's bands with spin–orbit coupling, as our own script fitted them to its levels and r²SCAN's", "program": "The DFT code and BoltzTraP2 26.3.1", "known_error": "In our only tests with gaps over 1 eV in r²SCAN, on three oxides and TiCoSb, whose gaps reach 2.2 eV, it fell short of all 14 measured coefficients, typically by a third."}, "notes": ["BoltzTraP2 interpolated the bands from 56 k-points that symmetry leaves distinct, and misses further points near the edges by about 2 meV.", "Each mass is that of one parabolic band with as many holes and the same conductivity or Seebeck coefficient.", "The values without an axis are for grains of all orientations side by side.", "While one sign of carrier conducts, the coefficient depends on how the relaxation time changes with energy, and not on its length. The second set of values has scattering in proportion to the density of states, which in doped crystals missed measurements by more, nearly always falling short, and sometimes had the wrong sign.", "The highest power factor is sought among the dopings of 10¹⁷ to 10²¹ per cm³ that give the coefficient the carriers' own sign, and leave the Fermi level within 0.5 eV of the gap.", "Doping only moves the Fermi level in the static crystal's bands, which is crude at 10²¹ per cm³. Phonon drag and polarons are left out, and whether the crystal can be so doped or so heated isn't calculated.", "The remaining notes are on the crystal's structure and ground state.", "The gap in r²SCAN+rVV10 is typically 20 to 30% too narrow, by our tests."], "values": {"net_doping_per_cm3": [1e+18, 1e+19, 1e+20, 1e+21], "seebeck_coefficient_microvolt_per_K": {"300 K": [620, 422, 230, 75], "600 K": [709, 511, 314, 128], "900 K": [753, 555, 357, 162]}, "seebeck_coefficient_with_scattering_by_density_of_states_microvolt_per_K": {"300 K": [554, 357, 166, 13], "600 K": [649, 451, 254, 70], "900 K": [703, 505, 307, 115]}, "seebeck_coefficient_by_axis_microvolt_per_K": {"a": {"300 K": [613, 416, 223, 58], "600 K": [690, 492, 295, 101], "900 K": [730, 532, 334, 135]}, "b": {"300 K": [615, 417, 225, 61], "600 K": [691, 492, 295, 100], "900 K": [728, 529, 331, 130]}, "c": {"300 K": [634, 436, 247, 104], "600 K": [744, 546, 350, 167], "900 K": [786, 588, 390, 196]}}, "conductivity_over_relaxation_time_1e18_per_ohm_m_s": {"300 K": [0.0084, 0.084, 0.8, 5.4], "600 K": [0.0049, 0.049, 0.48, 3.6], "900 K": [0.0031, 0.031, 0.31, 2.5]}, "conductivity_over_relaxation_time_by_axis_1e18_per_ohm_m_s": {"a": {"300 K": [0.0098, 0.097, 0.92, 5.7], "600 K": [0.0052, 0.052, 0.5, 3.4], "900 K": [0.003, 0.03, 0.29, 2.2]}, "b": {"300 K": [0.0081, 0.081, 0.77, 4.9], "600 K": [0.0044, 0.043, 0.42, 2.9], "900 K": [0.0025, 0.025, 0.24, 1.9]}, "c": {"300 K": [0.0073, 0.072, 0.7, 5.7], "600 K": [0.0052, 0.052, 0.51, 4.4], "900 K": [0.0039, 0.039, 0.39, 3.5]}}, "fermi_level_below_the_valence_band_top_eV": {"300 K": [-0.13, -0.07, 0.0, 0.1], "600 K": [-0.32, -0.2, -0.08, 0.06], "900 K": [-0.54, -0.37, -0.19, 0.01]}, "conductivity_mass_in_electron_masses": {"300 K": [3.4, 3.4, 3.5, 5.2], "600 K": [5.7, 5.7, 5.9, 7.8], "900 K": [9.0, 9.0, 9.2, 11]}, "seebeck_mass_in_electron_masses": {"300 K": [2.7, 2.7, 2.7, 2.6], "600 K": [2.7, 2.7, 2.7, 2.5], "900 K": [2.5, 2.5, 2.5, 2.3]}, "highest_power_factor_over_relaxation_time_1e10_W_per_m_K2_s": {"300 K": 4.9, "600 K": 6.9, "900 K": 6.9}, "doping_at_that_power_factor_per_cm3": {"300 K": 3e+20, "600 K": 5e+20, "900 K": 7e+20}, "seebeck_coefficient_at_that_power_factor_microvolt_per_K": {"300 K": 159, "600 K": 185, "900 K": 194}, "gap_of_these_bands_eV": 6.27}, "structure": {"cell": {"a": 14.525, "b": 6.527, "c": 7.29}, "sites": [["In", "4a", 0, 0, 0], ["H", "4c", 0, 0.3067, 0.25], ["H", "8g", 0.1811, 0.4272, 0.25], ["H", "16h", 0.2542, 0.4045, 0.6272], ["C", "8g", 0.1355, 0.7337, 0.25], ["C", "8g", 0.2122, 0.5799, 0.25], ["O", "4c", 0, 0.1596, 0.25], ["O", "16h", 0.1056, 0.2088, 0.5955]], "relaxed_in": "r²SCAN+rVV10", "starting_structure": "a measured one from the Crystallography Open Database"}, "ground_state": {"method": "r²SCAN+rVV10", "program": "dft", "energy_above_hull_meV_per_atom": 113, "magnetic_order": "none"}, "notes_on_the_results": {"notes": ["The bands are r²SCAN's, corrected by a fit to HSE06's own levels at 38 k-points. Near the edges the fit misses a point that is left out of it by about 5 meV, on average.", "The bands have a gap of 6.27 eV, against a gap of 5.16 eV in r²SCAN with spin–orbit coupling.", "Within 0.3 eV of their top, the valence bands have maxima at the zone-boundary point k = (1, 0, 0) (one valley). Here k is in the reciprocal axes of the conventional cell. Valleys with a barrier of under 15 meV between them count as one."]}, "run_times": {"this_property": ["r²SCAN single point (34 atoms, 36 k-points): 10 s on 4 vCPUs (AMD EPYC).", "r²SCAN single point (34 atoms, 120 k-points): 11 s on 16 vCPUs (AMD EPYC).", "r²SCAN single point with band energies (34 atoms, 36 k-points, bands at 48 k-points): 8 s on 16 vCPUs (AMD EPYC).", "r²SCAN single point with band energies (34 atoms, 36 k-points, bands at 8 k-points): 14 s on 4 vCPUs (AMD EPYC).", "r²SCAN+SOC single point with band energies, 3 runs (34 atoms, 36 k-points): from 18 s (bands at 8 k-points) to 35 s (bands at 64 k-points) on 16 vCPUs (AMD EPYC), summing to 76 s.", "Gaussian-process model of a hybrid's correction to the bands, 3 runs: 1 to 2 s each on 4 vCPUs (Intel Xeon), summing to 4 s.", "HSE06+SOC single point with band energies, 4 runs (34 atoms, 3×3×3 k-mesh, light settings): from 55 s (bands at 6 k-points) to 84 s (bands at 9 k-points) on 32 vCPUs (AMD EPYC), summing to 5.0 min.", "BoltzTraP2, band interpolation and Boltzmann transport (34 atoms, 16 bands, 56 irreducible k-points): 4 s on 4 vCPUs (Intel Xeon).", "BoltzTraP2, band interpolation and search for valleys (34 atoms, 16 bands, 56 irreducible k-points): 2 s on 4 vCPUs (Intel Xeon).", "Together these used 3.1 vCPU-hours."]}}